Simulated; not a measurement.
{"title": "A matched pair for the selective deposition of P-doped Si: PH₃, with no inhibitor, on bare Si and on Al₂O₃", "precursor": "PH₃ [phosphine]", "series": ["Selective deposition: each precursor, with no inhibitor, on two surfaces. The first is bare Si(100), with buckled dimers (p(2×2)), and the second is amorphous Al₂O₃ with 7.2 OH per nm²", "Selective deposition: PH₃ [phosphine], with no inhibitor, on two surfaces. The first is bare Si(100), with buckled dimers (p(2×2)), and the second is each member in turn"], "method": "Plane-wave PAW DFT, on periodic slabs. Learned potentials quenched any glass and proposed the poses and paths, and r²SCAN+rVV10 refined the lowest, so it gives the structures, bond lengths and charges. The other functionals' energies are single points on those structures, with hybrids only where the slab has a gap. A lower pose or path may exist, and only a few sorts of first reaction were searched.", "known_errors": "Such calculations failed our test of whether they predict a measured selectivity. A kinetic rule, which we fixed beforehand, turned their energies into a call of growth on one surface, on the other, or with no selectivity. It was right for 22 of 50 published cases (44%), where always saying “no selectivity” is right for 25. Of the 25 selective cases it got 6 and had 3 backwards, and it called 9 of the other 25 selective. Where all the functionals agreed it was right for 19 of 38. On 24 further cases it got 11, as does that same guess. This tests the slabs, the energies and that rule together, and says nothing of any one energy's accuracy. The simpler comparisons of rates that are given here weren't tested themselves, and neither they nor the methods' agreement should be read as a forecast of whether or where a film grows. Each surface is one small, ideal patch, which is taken to stay as it is. A rate is that of the most reactive site that was found, however scarce, so a face with few such sites can seem as reactive as one with many. Steps, grain boundaries, dirt, later reactions, the precursor's decomposition in the gas and the growth of nuclei are left out, so a ratio of first steps' rates isn't a film's selectivity. This method's transition states missed our check against measurements: r²SCAN+rVV10 put 18 of 19, mostly of small molecules on silicon and metals, lower against the gas than experiments do, and was off by 0.38 eV on average (76% of their mean size, or 3.7 decades in a rate at 250 °C), and rev-vdW-DF2 by 0.30 eV (59%). A second check judged r²SCAN+rVV10's mean errors by pass marks that we fixed beforehand. Its measurements are mostly of small molecules, and its desorptions mostly of weakly bound ones, near 200 K. The 55 free-energy barriers to desorption from metals were 22% off, mostly too high, which passes, but is no better than guessing one value for all (rev-vdW-DF2 was 30% off, mostly too low, and misses). Without Au and Ag r²SCAN+rVV10's error is 32%, which would miss. The 31 on bare oxides and graphite were 18% off, which passes (rev-vdW-DF2 was 29% off, and misses). The 20 prefactors of desorption were 1.5 decades off, mostly too high, which only just passes, but is no better than guessing one value for all. The 16 free-energy barriers to a first reaction on metals were 26% off, mostly too low, which misses (rev-vdW-DF2 was 26% off, mostly too low, and misses). The 14 free-energy barriers to a layer's decomposition on metals were 51% off, mostly too high, which misses, and is no better than guessing one value for all (rev-vdW-DF2 was 50% off, and misses). The worst was four times too high, in a perfect layer that left its fragments no free site, and 3 more layers gave no value. The 10 chances that a precursor reacts at a collision were 4.2 decades off, too high in 8, which misses, and is no better than guessing one value for all (rev-vdW-DF2 was 4.0 decades off, too high in 8, and misses). About half of those references are our estimates from the dose that saturates a face, whereas the calculation is for its best site. The 12 chances that H₂ or CH₄ reacts at a collision with a metal were 1.6 decades off, too high in 12, which passes (rev-vdW-DF2 was 1.0 decades off, too high in 10, and passes). The 43 full layers' densities were 27% off, which misses. On metals the outcome was right for 42 of 43 molecules that react on heating, and 18 of 27 that leave whole, which misses. Another 5 of its slowest cases hadn't ended. No rate was checked for a precursor of Mo, Ru or Hf, on a native oxide, or for any precursor on a layer. The Al₂O₃ slab isn't in its lowest form. The values here count from the slab as it was prepared, unless they say otherwise.", "definitions": "Energies are electronic ones, in eV, with no zero-point term. A binding energy, a top and a reaction energy count from the surface and the molecule apart, and are negative where they lie lower. A reaction's top is its highest saddle, or what stands in for one, and its products may lie higher still. Its barrier is that top above the whole molecule's bound state, as it's given. No barrier was searched between that state and the gas or a path's start, so the desorption barrier is taken as the binding's size. A reaction's values are those of the site where its path was followed, and its product may lie lower at another. A table of the fastest reaction's rates takes each method's own fastest at each temperature. A star marks what is bound to the surface, and ·H a molecule or ligand that has taken up a hydrogen.", "rates": {"about": "Rates are by transition-state theory, from each named method's energies on r²SCAN+rVV10's structures, with a value for each temperature. The spread is the range of the methods' logarithms. rev-vdW-DF2 and optB88-vdW are close kin, so their agreement shows little. Gases are ideal, with their translation, rigid rotation, symmetry number and spin. Calculated vibrations are r²SCAN+rVV10's harmonic ones, of the whole molecule and of the surface's light atoms that it engages. A small imaginary one counts as real, and any under 50 cm⁻¹ is raised to that. Estimated vibrations come from a rule of ours, which turns a gas's rigid motions into soft vibrations and is fitted to calculated ones, so their prefactors are only typical ones. On 919 calculated states, most of them outside that fit, it misses the free energy's thermal part by 12% on average (about 13-fold in a rate at 280 °C), and by far more with bulky ligands, so it's shifted to match a like calculated state where there is one. Every site is taken to cover 0.2 nm², to match the calculated one, to ignore its neighbours and to trap each molecule that strikes it while it's empty. Desorption follows from that by detailed balance. “At once” marks a constant over kT/h, about 10¹³ s⁻¹, where this theory fails and no spread is given. A reaction's rate is how fast an unreacted site is converted for good, if that were its only reaction. A product can fall back until its by-product leaves, or until a further step uses it up, which is assumed to take a second. Only the time that a site spends unreacted is counted, so a rate can exceed that step's. The rate includes the wait for a molecule, so it can't exceed the collisions, and methods that all reach that limit may still differ on the barrier. Tunnelling, other conformers and a weakly bound molecule's free gliding are left out, so the spread isn't the whole error. These are single steps on an ideal face, and not rates of growth.", "celsius": [400, 500, 600], "pressures_Pa": {"precursor": 10}}, "surfaces": {"bare Si": {"is": "bare Si(100), with buckled dimers (p(2×2))", "note": "The p(2×2) buckling stands in for the real face's closely related c(4×2).", "slab's_band_edges_from_the_vacuum_eV": {"r²SCAN+rVV10": {"highest_filled": -5.35, "lowest_empty": -4.9}, "HSE06-D3(BJ)": {"highest_filled": -5.51, "lowest_empty": -4.7}}}, "Al₂O₃": {"is": "amorphous Al₂O₃ with 7.2 OH per nm²", "note": "This is one patch of 1.1 nm² of one glass, whose sites differ from each other and from other patches'.", "slab's_band_edges_from_the_vacuum_eV": {"r²SCAN+rVV10": {"highest_filled": -6.72, "lowest_empty": -2.14}, "HSE06-D3(BJ)": {"highest_filled": -7.6, "lowest_empty": -1.92}}}}, "precursor_on_the_clean_surfaces": {"bare Si": {"cell": "1.18 nm², 72 atoms before the gas, 2×2 k-points and 510 eV", "doubts": ["Scissions were searched for within a row of dimers. One across the trough between two rows is given only if a pose fell that way, and its top might be lower, as one molecule's was by 0.25 eV."], "whole_molecule": {"held_by": "1 bond between its P and the face's Si", "shortest_distances_Å": {"its P to the face's Si": 2.29}, "binding_energy_eV": {"r²SCAN+rVV10": -1.29, "rev-vdW-DF2": -1.13, "optB88-vdW": -1.15, "HSE06-D3(BJ)": -1.42, "spread": "0.29 eV (22%)"}, "vibrations": "calculated", "desorption": {"log10_prefactor_per_second_at_500_C": 15.2, "log10_rate_constant_per_second": {"r²SCAN+rVV10": [6.9, 8.0, 8.8], "rev-vdW-DF2": [8.1, 9.0, 9.7], "optB88-vdW": [7.9, 8.9, 9.6], "HSE06-D3(BJ)": [6.0, 7.2, 8.1], "spread": [2.1, 1.8, 1.6]}}}, "fastest_reaction_by_r²SCAN+rVV10_at_500_C": {"equation": "PH₃ → PH₂* + H*", "doubts": ["Some of these results are doubtful; see the notes after them."], "sort": "scission of its P–H bond", "lengths_at_its_top_Å": {"P–H, parting": 1.72, "P–Si, forming": 2.26, "H–Si, forming": 1.87}, "barrier_eV": {"r²SCAN+rVV10": 0.42, "rev-vdW-DF2": 0.41, "optB88-vdW": 0.44, "HSE06-D3(BJ)": 0.52, "spread": "0.11 eV (26%)"}, "top_eV": {"r²SCAN+rVV10": -0.87, "rev-vdW-DF2": -0.72, "optB88-vdW": -0.71, "HSE06-D3(BJ)": -0.9, "spread": "0.19 eV (22%)"}, "reaction_energy_eV": {"r²SCAN+rVV10": -2.26, "rev-vdW-DF2": -1.84, "optB88-vdW": -1.94, "HSE06-D3(BJ)": -2.25, "spread": "0.42 eV (19%)"}, "vibrations": "calculated", "log10_prefactor_per_second_at_500_C": 12.5, "notes_on_the_results": {"doubts": ["By r²SCAN+rVV10 at 500 °C its product mostly falls back, so its rate rests on the assumed further step, and would be higher if that is quicker.", "Its reaction energy is that of a lower form of the product, to which no way was calculated."]}}}, "Al₂O₃": {"cell": "1.11 nm², 111 atoms before the gas, 1×1 k-points and 540 eV", "doubts": ["Some of these results are doubtful; see the notes after them."], "whole_molecule": {"held_by": "1 bond between its P and the face's Al", "shortest_distances_Å": {"its P to the face's Al": 2.64}, "bader_charge_of_the_bound_molecule_e": 0.04, "binding_energy_eV": {"r²SCAN+rVV10": -0.5, "rev-vdW-DF2": -0.44, "optB88-vdW": -0.51, "HSE06-D3(BJ)": -0.59, "ωB97M-V": -0.49, "spread": "0.15 eV (30%)"}, "vibrations": "calculated", "desorption": {"log10_prefactor_per_second_at_500_C": 14.3, "log10_rate_constant_per_second": {"r²SCAN+rVV10": [11.9, 12.3, 12.5], "rev-vdW-DF2": [12.4, 12.7, 12.8], "optB88-vdW": [11.8, 12.2, 12.4], "HSE06-D3(BJ)": [11.3, 11.7, 12.0], "ωB97M-V": [12.0, 12.3, 12.5], "spread": [1.1, 1.0, 0.8]}}}, "fastest_reaction_by_r²SCAN+rVV10_at_500_C": {"equation": "O–H* + PH₃ → O–PH₂* + H₂", "sort": "exchange of its H with the face's O–H", "lengths_at_its_top_Å": {"O–H, parting": 1.09, "P–H, parting": 1.83, "H–H, forming": 1.23, "P–O, forming": 1.78}, "barrier_eV": {"r²SCAN+rVV10": 2.38, "rev-vdW-DF2": 2.33, "optB88-vdW": 2.39, "HSE06-D3(BJ)": 2.46, "ωB97M-V": 2.53, "spread": "0.20 eV (8%)"}, "top_eV": {"r²SCAN+rVV10": 1.89, "rev-vdW-DF2": 1.89, "optB88-vdW": 1.88, "HSE06-D3(BJ)": 1.87, "ωB97M-V": 2.04, "spread": "0.17 eV (9%)"}, "reaction_energy_with_the_by_product_in_the_gas_eV": {"r²SCAN+rVV10": -0.11, "rev-vdW-DF2": -0.07, "optB88-vdW": -0.17, "HSE06-D3(BJ)": -0.11, "ωB97M-V": -0.1, "spread": "0.10 eV (91%)"}, "desorption_barrier_of_the_by_product_eV": {"r²SCAN+rVV10": 0.07, "rev-vdW-DF2": 0.07, "optB88-vdW": 0.08, "HSE06-D3(BJ)": 0.09, "ωB97M-V": 0.07, "spread": "0.02 eV"}, "vibrations": "calculated", "log10_prefactor_per_second_at_500_C": 10.9}, "other_reactions": [{"equation": "PH₃ → PH₂* + H*, with the H going to the face's O", "r²SCAN+rVV10": {"top_eV": 0.82, "reaction_energy_eV": 0.09}, "notes_on_the_results": {"doubts": ["At 500 °C its product mostly falls back."]}}, {"equation": "PH₃ → PH₂* + H*", "doubts": ["Some of these results are doubtful; see the notes after them."], "r²SCAN+rVV10": {"top_eV": 1.89, "reaction_energy_eV": 1.32}, "notes_on_the_results": {"doubts": ["At 500 °C its product mostly falls back.", "Its reaction energy is that of a lower form of the product, to which no way was calculated."]}}], "notes_on_the_results": {"doubts": ["One of the face's protons moved to, or well towards, another atom under the bound molecule. The binding includes that, and no barrier to it was searched for."]}}}, "comparison": {"about": "These are calculated steps on ideal slabs, and no forecast of whether or where a film grows, even where the methods agree. A rule that we built on such steps called 22 of 50 published cases of selective deposition rightly (44%), where always saying “no selectivity” gets 25. What follows comes from the same states as the rates above. The precursor's uptake is how often an empty site gains it for at least a second. Where the bound molecule stays that long, every collision is assumed to count, less any that a calculated saddle before that state turns back. Otherwise it's the collisions times the chance of its likeliest reaction that leaves its central atom there. It has a range where a product can fall back or carry that atom off, or where the whole molecule, if it ignored its neighbours, would fill most sites but leaves within a second, as the further step that uses that state up takes a second or no time. Where r²SCAN+rVV10 has a by-product leave within that second, its calculated exit is the further step, and gives no range.", "log10_of_the_precursor's_uptake_on_bare Si_over_that_on_Al₂O₃": {"r²SCAN+rVV10": ["8.9 to 17.2", "6.4 to 16.0", "4.1 to 14.5"], "rev-vdW-DF2": ["6.7 to 17.6", "4.1 to 16.0", "2.1 to 14.5"], "optB88-vdW": ["7.5 to 17.3", "4.8 to 15.9", "2.7 to 14.4"], "HSE06-D3(BJ)": ["8.4 to 16.4", "6.0 to 15.9", "3.7 to 14.5"], "spread": [2.2, 2.3, 2.0]}, "at_500_C": "By r²SCAN+rVV10, on bare Si the precursor is taken up by reacting (PH₃ → PH₂* + H*), at about 10^3 s⁻¹, or at about 10^5 s⁻¹ if that product, which can fall back, is used up at once. On bare Si that reaction may have an easier way than the one that is given, so the rate may be too low. On Al₂O₃ the precursor is taken up by reacting (O–H* + PH₃ → O–PH₂* + H₂), at under 10^-10 s⁻¹, or at about 10^-4 s⁻¹ if the product of another path (PH₃ → PH₂* + H*, with the H going to the face's O), which can fall back, is used up at once. Its calculated uptake is at least tenfold faster on bare Si by all 4 methods."}, "run_times": {"about": "Measured hours of all the calculations that this pair draws on, most of which other records share. A card is a GPU.", "programs": ["dft", "dft", "PET-MAD-S 1.6.0", "simple-dftd3 1.7"], "r²SCAN+rVV10": {"core_hours": 110.1}, "rev-vdW-DF2": {"core_hours": 6.06}, "optB88-vdW": {"core_hours": 6.57}, "HSE06-D3(BJ)": {"core_hours": 26.12}, "ωB97M-V": {"core_hours": 45.45, "card_hours": 0.01}, "searches, and other runs": {"core_hours": 106.29, "card_hours": 0.1}}}